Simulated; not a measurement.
{"formula": "ScZrV2O6", "space_group": "P1", "property": "band gap and magnetic moments under pressure", "method": {"name": "r²SCAN+U (U = 1 eV on V), from cells of slightly less and more volume with the shape and atoms relaxed, at 0 K", "program": "dft", "known_error": "In our tests of r²SCAN on nine mostly stiff crystals without moments, the gap's dE/d ln V was on average 1.0 eV from the measured one and its dE/dP 7 meV per GPa, though a soft crystal's error per GPa can be many times that, and those tests say nothing of a magnet's slopes."}, "notes": ["The remaining notes are on the crystal's structure and ground state.", "In our tests on oxides, the gap in r²SCAN with a U missed measured ones by 0.5 eV on average, and was about as often too wide as too narrow.", "r²SCAN+U can choose the wrong magnetic order, or give one to a crystal that really has none.", "With a U, an order of the d orbitals can distort a crystal far more than it really does."], "caution": "The crystal's structure or ground state is in some doubt; see the notes after the results.", "structure": {"cell": {"a": 5.232, "b": 5.249, "c": 5.595, "alpha": 117.37, "beta": 90.07, "gamma": 119.6}, "sites": [["Sc", "1a", 0, 0, 0], ["Zr", "1a", 0.5035, 0.9995, 0.5025], ["V", "1a", 0.2998, 0.5914, 0.8908], ["V", "1a", 0.7981, 0.5865, 0.3855], ["O", "1a", 0.0971, 0.7743, 0.1735], ["O", "1a", 0.1957, 0.7675, 0.6839], ["O", "1a", 0.3942, 0.4868, 0.1753], ["O", "1a", 0.5782, 0.4821, 0.6854], ["O", "1a", 0.6903, 0.0815, 0.181], ["O", "1a", 0.9031, 0.0932, 0.6814]], "relaxed_in": "r²SCAN+U (U = 1 eV on V)", "starting_structure": "a calculated one from the Alexandria database"}, "values": {"gap_slope_with_pressure_meV_per_GPa": -7.9, "gap_slope_with_log_volume_eV": 1.47, "least_direct_gap_slope_with_log_volume_eV": 1.41, "log_moment_slope_with_log_volume": 0.24, "hydrostatic_bulk_modulus_GPa": 185}, "ground_state": {"method": "r²SCAN+U", "program": "dft", "energy_above_hull_meV_per_atom": 38, "band_gap_eV": 0.73, "magnetic_order": "antiferromagnetic"}, "notes_on_the_results": {"notes": ["With 2% less and more volume (steps of 0.02 in ln V), and the shape and atoms relaxed, in the same magnetic order, the pressure changes by +3.84 and −3.55 GPa, which is a bulk modulus of 185 GPa. Each 1% of volume changes a by 0.29%, b by 0.28% and c by 0.38%, and the angles too.", "The r²SCAN+U gap changes by −29 meV when squeezed and by +30 meV when stretched, so dE/d ln V is 1.47 eV and dE/dP is −7.9 meV per GPa.", "The least direct gap changes by −28 meV when squeezed and by +29 meV when stretched, so its dE/d ln V is 1.41 eV and its dE/dP is −7.6 meV per GPa.", "The integral of the spin density's size, which is 0.50 μB per atom, changes by −0.49% when squeezed and by +0.48% when stretched, so d ln m/d ln V is 0.24.", "The remaining notes are on the crystal's structure and ground state.", "The crystal's relaxation began in space group R3 with 10 atoms in the primitive cell, and didn't keep that symmetry.", "Against the structure on which the magnetic orders were first compared, the lowest one's relaxation strains the crystal by up to 1.0%."]}, "run_times": {"this_property": ["r²SCAN+U relaxation in a fixed cell, 9 runs (20 atoms, 168 k-points, spin-polarised): from 47 s (2 steps) to 2.5 min (6 steps) on 16 vCPUs (AMD EPYC), summing to 15 min.", "r²SCAN+U single point with band energies, 3 runs (20 atoms, 168 k-points, bands at 97 k-points, spin-polarised): 35 to 66 s each on 16 vCPUs (AMD EPYC), summing to 2.6 min.", "Together these used 4.8 vCPU-hours."]}}